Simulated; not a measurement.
{"formula": "Ge3(PO4)F3", "space_group": "P1", "property": "spin–orbit splittings at the band edges", "method": {"name": "r²SCAN with spin–orbit coupling", "program": "dft", "known_error": "In our tests on 11 semiconductors with no atom heavier than tellurium, r²SCAN's split-off energies were typically 5% under the measured ones (in Carrier and Wei, arXiv:cond-mat/0403409), while its gaps are usually too narrow, and its spin splittings have had only one test against measurement (Sakano et al., arXiv:1205.3005)."}, "notes": ["The bands, and so the gap, were made self-consistent with spin–orbit coupling, with no atom moved.", "Coordinates of k are in the reciprocal axes of the conventional cell.", "The remaining notes are on the crystal's structure and ground state.", "The gap in r²SCAN is typically 20 to 30% too narrow, by our tests."], "structure": {"cell": {"a": 4.627, "b": 6.723, "c": 6.974, "alpha": 113.32, "beta": 104.54, "gamma": 102.8}, "sites": [["Ge", "1a", 0, 0, 0], ["Ge", "1a", 0.0282, 0.4004, 0.6579], ["Ge", "1a", 0.7546, 0.6844, 0.3038], ["P", "1a", 0.4542, -0.0046, 0.6108], ["O", "1a", 0.0994, 0.963, 0.5735], ["O", "1a", 0.452, 0.7864, 0.4091], ["O", "1a", 0.6095, 0.9958, 0.8335], ["O", "1a", 0.6145, 0.2248, 0.6187], ["F", "1a", 0.2047, 0.4423, 0.9386], ["F", "1a", 0.7595, 0.8798, 0.1527], ["F", "1a", 0.8923, 0.6815, 0.7875]], "relaxed_in": "r²SCAN", "starting_structure": "a calculated one from the Alexandria database"}, "values": {"r²SCAN_gap_without_the_coupling_eV": 4.58, "r²SCAN_gap_with_the_coupling_eV": 4.57, "valence_top_at": "near k = (0, 0, 0.01)", "conduction_bottom_at": "near k = (0.03, 0.47, −0.02)", "valence_spin_splitting_meV": 0, "valence_spin_splitting_coefficient_α_eV_Å": "under 0.05", "conduction_spin_splitting_meV": 3, "conduction_spin_splitting_coefficient_α_eV_Å": 0.06}, "ground_state": {"method": "r²SCAN", "program": "dft", "energy_above_hull_meV_per_atom": 16, "magnetic_order": "none"}, "notes_on_the_results": {"notes": ["Without the coupling, neither edge is a threefold level that lies clear of the other bands, so no split-off energy is given.", "Spins at the valence edge: the band's two branches lie within 1 meV of each other. Near Γ they have no splitting that is linear in k, or one with a coefficient under 0.05 eV Å.", "Spins at the conduction edge: the band's two branches lie 3.2 meV apart. The edge lies 0.051 Å⁻¹ from the zone-boundary point k = (0, 0.5, 0), where time reversal makes them meet, and 1.0 meV lower than the band there. Near that point they part by 2αk, with a linear coefficient α of 0.06 eV Å along [0 2 −1] and next to nothing across it. The spins mix Rashba's pattern with a radial one. Their component along any one axis makes up at most 77% of their squared length, with each direction of k weighted by its splitting squared."]}, "run_times": {"this_property": ["r²SCAN+SOC single point with band energies (11 atoms, 60 k-points, with a search for the band edges): 1.9 min on 16 vCPUs (AMD EPYC)."]}}